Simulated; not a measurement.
{"material": "amorphous Ga₀.₇Y₀.₃O₁.₅ on GaN", "family": "amorphous insulators on GaN and silicon carbide", "design": {"channel": "GaN", "host": "Ga", "guest": "Y", "share": 0.3, "nitrogen": 0}, "what": "one periodic stack of amorphous Ga₀.₇Y₀.₃O₁.₅ and GaN(0001), with two interfaces", "formula": "Ga155Y15H18N120O84", "method": "Quenched from the melt with the learned potential PET-MAD, and partly relaxed in r²SCAN with the channel's inner planes held. The barriers use this stack's line-up, HSE06 edges for the channel, and dielectric-dependent PBE0 edges for the vibrating glass. The channel is two mirrored halves, whose backs are capped with hydrogen and face each other across a gap.", "check_against_measurements": {"summary": "Barriers for holes were compared with 18 photoemission values from three groups, mostly of simple oxides on GaN. A change of insulator within one group's values was 0.63 eV off, against 1.03 eV for predicting no change, but among the metal oxides alone it was hardly better than predicting no change. Barriers for electrons failed the same check (1.6 eV off, no better than no change), and oxynitrides, the interface's own dipole and the other properties are unchecked.", "properties": {"barrier for holes": {"bar": "missed, with an error in a change of 0.63 eV, where 0.5 was allowed and predicting no change gives 1.03", "least_change_taken_as_resolved": "0.65 eV"}}, "failed": {"barrier for electrons": "an error in a change of 1.63 eV, against a bar of 0.50 and 1.60 for predicting no change"}}, "known_limit": "Against 12 measured cases on GaN and SiC, ten of this method's conduction edges were within about 0.8 eV, as often high as low. MgO's was about 3 eV too low, and that of an oxide of Al and Ti 1.5 eV too high. So a change in the barrier for electrons between insulators was no better than predicting none.", "caveats": ["By our own rule, a cell is partly crystallised if its cations' strongest Bragg peak is over half a perfect crystal's. Glassy ones have 0.15 to 0.4 of it, and some lie between.", "The hybrid's gaps of these glasses can miss those of real films by about 2 eV either way. Silica's is 9.9 eV against a measured 8.9 (Afanas'ev and Stesmans, 2000), and MgO's barriers on GaN are 2.3 eV for holes and 0.1 for electrons, against a measured 1.2 and 2.8 (Supardan and colleagues, 2019)."], "against_photoemission": "This very pair wasn't compared. In the check's Ga₂O₃ on GaN, the insulator's conduction edge over the channel's valence edge is 0.38 eV below one group's measured value, and the barrier for holes is within 0.1 eV of one group's measured value. This design may miss by another amount.", "quench_ps": 13.8, "partly_crystallised": false, "strongest_bragg_peak_of_the_cations": 0.181, "barriers_ev": {"electrons": 0.816, "holes": 1.24}, "r2scan_gap_at_one_k_point_ev": 2.379, "largest_force_left_ev_angstrom": 0.124, "structure_from_learned_potential": {"lattice_angstrom": [[9.567, 5.524, 0.0], [-9.567, 5.524, 0.0], [0.0, 0.0, 47.303]], "sites_fractional": [["Ga", 0.0062, 0.5036, 0.5949], ["Ga", 0.1727, 0.8354, 0.5945], ["Ga", 0.0039, 0.007, 0.5928], ["Ga", 0.1684, 0.3335, 0.5922], ["Ga", 0.336, 0.6694, 0.5922], ["Ga", 0.3383, 0.1705, 0.5947], ["Ga", 0.504, 0.503, 0.5952], ["Ga", 0.6731, 0.8312, 0.5909], ["Ga", 0.5086, 0.0025, 0.5922], ["Ga", 0.677, 0.3359, 0.5956], ["Ga", 0.8357, 0.6643, 0.5916], ["Ga", 0.8402, 0.1725, 0.5901], ["N", 0.1696, 0.6693, 0.5797], ["N", 0.339, 0.0025, 0.5809], ["N", 0.1725, 0.1675, 0.5789], ["N", 0.3382, 0.5025, 0.5804], ["N", 0.5051, 0.8346, 0.579], ["N", 0.5081, 0.3369, 0.5816], ["N", 0.6691, 0.6628, 0.5787], ["N", 0.8363, 0.0016, 0.5786], ["N", 0.6704, 0.1698, 0.5791], ["N", 0.8394, 0.5, 0.5797], ["N", 0.0045, 0.8364, 0.5809], ["N", 0.0071, 0.3415, 0.5785], ["Ga", 0.1663, 0.6667, 0.5385], ["Ga", 0.3337, 0.0005, 0.5389], ["Ga", 0.1677, 0.1666, 0.5382], ["Ga", 0.3345, 0.5003, 0.5387], ["Ga", 0.5004, 0.8335, 0.5379], ["Ga", 0.5016, 0.334, 0.5396], ["Ga", 0.6663, 0.6651, 0.5379], ["Ga", 0.8339, 0.0001, 0.5377], ["Ga", 0.6666, 0.1676, 0.5381], ["Ga", 0.8341, 0.4991, 0.5386], ["Ga", 0.001, 0.834, 0.5388], ["Ga", 0.0016, 0.3356, 0.5379], ["N", 0.0, 0.5, 0.5247], ["N", 0.1667, 0.8333, 0.5247], ["N", 0.0, 0.0, 0.5247], ["N", 0.1667, 0.3333, 0.5247], ["N", 0.3333, 0.6667, 0.5247], ["N", 0.3333, 0.1667, 0.5247], ["N", 0.5, 0.5, 0.5247], ["N", 0.6667, 0.8333, 0.5247], ["N", 0.5, 0.0, 0.5247], ["N", 0.6667, 0.3333, 0.5247], ["N", 0.8333, 0.6667, 0.5247], ["N", 0.8333, 0.1667, 0.5247], ["Ga", 0.0, 0.5, 0.4833], ["Ga", 0.1667, 0.8333, 0.4833], ["Ga", 0.0, 0.0, 0.4833], ["Ga", 0.1667, 0.3333, 0.4833], ["Ga", 0.3333, 0.6667, 0.4833], ["Ga", 0.3333, 0.1667, 0.4833], ["Ga", 0.5, 0.5, 0.4833], ["Ga", 0.6667, 0.8333, 0.4833], ["Ga", 0.5, 0.0, 0.4833], ["Ga", 0.6667, 0.3333, 0.4833], ["Ga", 0.8333, 0.6667, 0.4833], ["Ga", 0.8333, 0.1667, 0.4833], ["N", 0.1667, 0.6667, 0.4698], ["N", 0.3333, 1.0, 0.4698], ["N", 0.1667, 0.1667, 0.4698], ["N", 0.3333, 0.5, 0.4698], ["N", 0.5, 0.8333, 0.4698], ["N", 0.5, 0.3333, 0.4698], ["N", 0.6667, 0.6667, 0.4698], ["N", 0.8333, 1.0, 0.4698], ["N", 0.6667, 0.1667, 0.4698], ["N", 0.8333, 0.5, 0.4698], ["N", 0.0, 0.8333, 0.4698], ["N", 1.0, 0.3333, 0.4698], ["Ga", 0.1667, 0.6667, 0.4284], ["Ga", 0.3333, 1.0, 0.4284], ["Ga", 0.1667, 0.1667, 0.4284], ["Ga", 0.3333, 0.5, 0.4284], ["Ga", 0.5, 0.8333, 0.4284], ["Ga", 0.5, 0.3333, 0.4284], ["Ga", 0.6667, 0.6667, 0.4284], ["Ga", 0.8333, 1.0, 0.4284], ["Ga", 0.6667, 0.1667, 0.4284], ["Ga", 0.8333, 0.5, 0.4284], ["Ga", 0.0, 0.8333, 0.4284], ["Ga", 1.0, 0.3333, 0.4284], ["N", 0.0, 0.5, 0.4149], ["N", 0.1667, 0.8333, 0.4149], ["N", 0.0, 0.0, 0.4149], ["N", 0.1667, 0.3333, 0.4149], ["N", 0.3333, 0.6667, 0.4149], ["N", 0.3333, 0.1667, 0.4149], ["N", 0.5, 0.5, 0.4149], ["N", 0.6667, 0.8333, 0.4149], ["N", 0.5, 0.0, 0.4149], ["N", 0.6667, 0.3333, 0.4149], ["N", 0.8333, 0.6667, 0.4149], ["N", 0.8333, 0.1667, 0.4149], ["Ga", 0.0, 0.5, 0.3735], ["Ga", 0.1667, 0.8333, 0.3735], ["Ga", 0.0, 0.0, 0.3735], ["Ga", 0.1667, 0.3333, 0.3735], ["Ga", 0.3333, 0.6667, 0.3735], ["Ga", 0.3333, 0.1667, 0.3735], ["Ga", 0.5, 0.5, 0.3735], ["Ga", 0.6667, 0.8333, 0.3735], ["Ga", 0.5, 0.0, 0.3735], ["Ga", 0.6667, 0.3333, 0.3735], ["Ga", 0.8333, 0.6667, 0.3735], ["Ga", 0.8333, 0.1667, 0.3735], ["N", 0.1667, 0.6667, 0.36], ["N", 0.3333, 1.0, 0.36], ["N", 0.1667, 0.1667, 0.36], ["N", 0.3333, 0.5, 0.36], ["N", 0.5, 0.8333, 0.36], ["N", 0.5, 0.3333, 0.36], ["N", 0.6667, 0.6667, 0.36], ["N", 0.8333, 1.0, 0.36], ["N", 0.6667, 0.1667, 0.36], ["N", 0.8333, 0.5, 0.36], ["N", 0.0, 0.8333, 0.36], ["N", 1.0, 0.3333, 0.36], ["H", 0.3333, 1.0, 0.3384], ["H", 0.1667, 0.1667, 0.3384], ["H", 0.3333, 0.5, 0.3384], ["H", 0.5, 0.8333, 0.3384], ["H", 0.6667, 0.6667, 0.3384], ["H", 0.6667, 0.1667, 0.3384], ["H", 0.8333, 0.5, 0.3384], ["H", 0.0, 0.8333, 0.3384], ["H", 1.0, 0.3333, 0.3384], ["Ga", 0.9962, 0.4997, 0.0017], ["Ga", 0.1639, 0.8324, 0.9982], ["Ga", 0.0007, 0.9997, 0.9982], ["Ga", 0.1641, 0.3307, 0.9999], ["Ga", 0.3312, 0.6639, 0.0024], ["Ga", 0.3312, 0.1674, 0.9993], ["Ga", 0.5, 0.5012, 0.0028], ["Ga", 0.665, 0.8303, 0.0014], ["Ga", 0.4969, 0.9956, 0.9993], ["Ga", 0.6609, 0.3333, 0.9988], ["Ga", 0.8322, 0.6639, 0.9981], ["Ga", 0.8286, 0.1625, 0.0033], ["N", 0.164, 0.6669, 0.0135], ["N", 0.331, 0.9989, 0.0121], ["N", 0.1639, 0.1646, 0.0133], ["N", 0.3293, 0.4951, 0.0144], ["N", 0.4992, 0.8319, 0.0148], ["N", 0.4973, 0.3321, 0.014], ["N", 0.6698, 0.6671, 0.014], ["N", 0.8335, 0.9965, 0.0137], ["N", 0.6612, 0.1664, 0.0131], ["N", 0.8278, 0.4977, 0.0134], ["N", 0.9979, 0.8315, 0.0125], ["N", 0.9979, 0.3317, 0.0141], ["Ga", 0.1662, 0.6674, 0.0549], ["Ga", 0.3328, 0.9997, 0.0541], ["Ga", 0.1661, 0.1661, 0.0545], ["Ga", 0.3323, 0.4988, 0.0554], ["Ga", 0.5004, 0.8338, 0.0554], ["Ga", 0.4998, 0.3325, 0.055], ["Ga", 0.6683, 0.6672, 0.0551], ["Ga", 0.8342, 0.999, 0.055], ["Ga", 0.6652, 0.1669, 0.0547], ["Ga", 0.832, 0.4999, 0.0547], ["Ga", 0.9997, 0.833, 0.054], ["Ga", 0.0006, 0.3335, 0.0553], ["N", 0.0, 0.5, 0.0684], ["N", 0.1667, 0.8333, 0.0684], ["N", 0.0, 0.0, 0.0684], ["N", 0.1667, 0.3333, 0.0684], ["N", 0.3333, 0.6667, 0.0684], ["N", 0.3333, 0.1667, 0.0684], ["N", 0.5, 0.5, 0.0684], ["N", 0.6667, 0.8333, 0.0684], ["N", 0.5, 0.0, 0.0684], ["N", 0.6667, 0.3333, 0.0684], ["N", 0.8333, 0.6667, 0.0684], ["N", 0.8333, 0.1667, 0.0684], ["Ga", 0.0, 0.5, 0.1098], ["Ga", 0.1667, 0.8333, 0.1098], ["Ga", 0.0, 0.0, 0.1098], ["Ga", 0.1667, 0.3333, 0.1098], ["Ga", 0.3333, 0.6667, 0.1098], ["Ga", 0.3333, 0.1667, 0.1098], ["Ga", 0.5, 0.5, 0.1098], ["Ga", 0.6667, 0.8333, 0.1098], ["Ga", 0.5, 0.0, 0.1098], ["Ga", 0.6667, 0.3333, 0.1098], ["Ga", 0.8333, 0.6667, 0.1098], ["Ga", 0.8333, 0.1667, 0.1098], ["N", 0.1667, 0.6667, 0.1233], ["N", 0.3333, 1.0, 0.1233], ["N", 0.1667, 0.1667, 0.1233], ["N", 0.3333, 0.5, 0.1233], ["N", 0.5, 0.8333, 0.1233], ["N", 0.5, 0.3333, 0.1233], ["N", 0.6667, 0.6667, 0.1233], ["N", 0.8333, 1.0, 0.1233], ["N", 0.6667, 0.1667, 0.1233], ["N", 0.8333, 0.5, 0.1233], ["N", 0.0, 0.8333, 0.1233], ["N", 1.0, 0.3333, 0.1233], ["Ga", 0.1667, 0.6667, 0.1647], ["Ga", 0.3333, 1.0, 0.1647], ["Ga", 0.1667, 0.1667, 0.1647], ["Ga", 0.3333, 0.5, 0.1647], ["Ga", 0.5, 0.8333, 0.1647], ["Ga", 0.5, 0.3333, 0.1647], ["Ga", 0.6667, 0.6667, 0.1647], ["Ga", 0.8333, 1.0, 0.1647], ["Ga", 0.6667, 0.1667, 0.1647], ["Ga", 0.8333, 0.5, 0.1647], ["Ga", 0.0, 0.8333, 0.1647], ["Ga", 1.0, 0.3333, 0.1647], ["N", 0.0, 0.5, 0.1782], ["N", 0.1667, 0.8333, 0.1782], ["N", 0.0, 0.0, 0.1782], ["N", 0.1667, 0.3333, 0.1782], ["N", 0.3333, 0.6667, 0.1782], ["N", 0.3333, 0.1667, 0.1782], ["N", 0.5, 0.5, 0.1782], ["N", 0.6667, 0.8333, 0.1782], ["N", 0.5, 0.0, 0.1782], ["N", 0.6667, 0.3333, 0.1782], ["N", 0.8333, 0.6667, 0.1782], ["N", 0.8333, 0.1667, 0.1782], ["Ga", 0.0, 0.5, 0.2196], ["Ga", 0.1667, 0.8333, 0.2196], ["Ga", 0.0, 0.0, 0.2196], ["Ga", 0.1667, 0.3333, 0.2196], ["Ga", 0.3333, 0.6667, 0.2196], ["Ga", 0.3333, 0.1667, 0.2196], ["Ga", 0.5, 0.5, 0.2196], ["Ga", 0.6667, 0.8333, 0.2196], ["Ga", 0.5, 0.0, 0.2196], ["Ga", 0.6667, 0.3333, 0.2196], ["Ga", 0.8333, 0.6667, 0.2196], ["Ga", 0.8333, 0.1667, 0.2196], ["N", 0.1667, 0.6667, 0.2332], ["N", 0.3333, 1.0, 0.2332], ["N", 0.1667, 0.1667, 0.2332], ["N", 0.3333, 0.5, 0.2332], ["N", 0.5, 0.8333, 0.2332], ["N", 0.5, 0.3333, 0.2332], ["N", 0.6667, 0.6667, 0.2332], ["N", 0.8333, 1.0, 0.2332], ["N", 0.6667, 0.1667, 0.2332], ["N", 0.8333, 0.5, 0.2332], ["N", 0.0, 0.8333, 0.2332], ["N", 1.0, 0.3333, 0.2332], ["H", 0.3333, 1.0, 0.2547], ["H", 0.1667, 0.1667, 0.2547], ["H", 0.3333, 0.5, 0.2547], ["H", 0.5, 0.8333, 0.2547], ["H", 0.6667, 0.6667, 0.2547], ["H", 0.6667, 0.1667, 0.2547], ["H", 0.8333, 0.5, 0.2547], ["H", 0.0, 0.8333, 0.2547], ["H", 1.0, 0.3333, 0.2547], ["Y", 0.4422, 0.5359, 0.88], ["Ga", 0.3812, 0.6987, 0.7007], ["O", 0.1872, 0.1305, 0.7391], ["Y", 0.6034, 0.0282, 0.7557], ["O", 0.5415, 0.8177, 0.681], ["O", 0.9679, 0.6546, 0.6813], ["Ga", 0.2568, 0.8493, 0.7236], ["Ga", 0.8628, 0.2897, 0.8365], ["O", 0.7026, 0.006, 0.91], ["O", 0.0037, 0.1425, 0.8937], ["O", 0.6604, 0.3281, 0.7251], ["O", 0.5278, 0.6486, 0.7735], ["O", 0.9035, 0.372, 0.6867], ["Y", 0.5471, 0.7503, 0.815], ["Ga", 0.4454, 0.1483, 0.8917], ["O", 0.6532, 0.8259, 0.9615], ["Ga", 0.9805, 0.1613, 0.6501], ["Y", 0.3109, 0.7924, 0.9334], ["O", 0.6425, 0.3535, 0.9594], ["O", 0.0208, 0.9964, 0.9589], ["O", 0.1132, 0.3899, 0.7327], ["Ga", 0.0509, 0.5831, 0.8706], ["Ga", 0.0806, 0.9851, 0.7156], ["O", 0.2099, 0.3593, 0.794], ["O", 0.9723, 0.4723, 0.9631], ["O", 0.7795, 0.7796, 0.6782], ["O", 0.9288, 0.5181, 0.7402], ["O", 0.7502, 0.1596, 0.8638], ["O", 0.4492, 0.6901, 0.9119], ["O", 0.3457, 0.1795, 0.6336], ["O", 0.395, 0.0305, 0.7339], ["O", 0.6111, 0.7995, 0.8617], ["O", 0.1006, 0.2498, 0.6813], ["O", 0.8003, 0.0698, 0.672], ["Ga", 0.9763, 0.3172, 0.9506], ["O", 0.0277, 0.6917, 0.7913], ["Ga", 0.8534, 0.5007, 0.6551], ["O", 0.7434, 0.6344, 0.7347], ["O", 0.9222, 0.9939, 0.7168], ["O", 0.4182, 0.8581, 0.8262], ["Ga", 0.8356, 0.3393, 0.7233], ["O", 0.7301, 0.4576, 0.782], ["Ga", 0.1851, 0.6808, 0.6541], ["O", 0.021, 0.5424, 0.6344], ["Y", 0.1758, 0.1818, 0.9285], ["O", 0.8541, 0.6629, 0.9585], ["O", 0.3235, 0.7359, 0.7364], ["Y", 0.8256, 0.4734, 0.9313], ["Ga", 0.0842, 0.3985, 0.6942], ["O", 0.247, 0.9397, 0.8035], ["O", 0.9416, 0.3751, 0.7987], ["O", 0.9423, 0.1608, 0.8312], ["O", 0.8634, 0.2008, 0.628], ["O", 0.1323, 0.3131, 0.9605], ["Ga", 0.0713, 0.148, 0.857], ["O", 0.5597, 0.1448, 0.7927], ["O", 0.8776, 0.5287, 0.8856], ["Ga", 0.6104, 0.7, 0.7385], ["Ga", 0.337, 0.3678, 0.8217], ["Ga", 0.3714, 0.1899, 0.7331], ["O", 0.1564, 0.8269, 0.9585], ["O", 0.2251, 0.5628, 0.6791], ["Ga", 0.7017, 0.4337, 0.8694], ["O", 0.3898, 0.3821, 0.9156], ["O", 0.4587, 0.3073, 0.8216], ["Ga", 0.851, 0.1677, 0.8954], ["Ga", 0.6395, 0.4525, 0.7489], ["O", 0.1097, 0.7326, 0.8451], ["Ga", 0.592, 0.3175, 0.6883], ["Ga", 0.6683, 0.639, 0.6523], ["Y", 0.9873, 0.843, 0.6554], ["O", 0.5185, 0.5241, 0.9636], ["O", 0.8231, 0.6489, 0.631], ["Ga", 0.8425, 0.0056, 0.8077], ["O", 0.539, 0.0035, 0.6322], ["Y", 0.3065, 0.5313, 0.7574], ["O", 0.4538, 0.351, 0.7539], ["Ga", 0.4928, 0.6606, 0.9472], ["Ga", 0.9964, 0.83, 0.9438], ["Ga", 0.486, 0.3597, 0.9449], ["Y", 0.0226, 0.8788, 0.8055], ["Ga", 0.5208, 0.8307, 0.6436], ["O", 0.4396, 0.0767, 0.8555], ["O", 0.6517, 0.7934, 0.6291], ["O", 0.4096, 0.9666, 0.9035], ["O", 0.9889, 0.0133, 0.6318], ["Y", 0.8055, 0.8022, 0.8689], ["O", 0.1551, 0.3105, 0.63], ["O", 0.2656, 0.1011, 0.8992], ["O", 0.7235, 0.3346, 0.6338], ["O", 0.6065, 0.3121, 0.8995], ["Y", 0.5495, 0.9521, 0.872], ["O", 0.3407, 0.7064, 0.6309], ["Ga", 0.7479, 0.9176, 0.6951], ["O", 0.6759, 0.9676, 0.7933], ["O", 0.7402, 0.3691, 0.8364], ["Y", 0.3146, 0.3312, 0.6591], ["O", 0.3387, 0.6568, 0.9641], ["O", 0.241, 0.3011, 0.8556], ["O", 0.0432, 0.9672, 0.8506], ["O", 0.9761, 0.8333, 0.9052], ["O", 0.5032, 0.9745, 0.9606], ["O", 0.1616, 0.6946, 0.8992], ["O", 0.402, 0.2433, 0.6933], ["O", 0.1771, 0.8395, 0.6344], ["Y", 0.3591, 0.0324, 0.6633], ["Y", 0.1684, 0.8951, 0.8798], ["Ga", 0.6119, 0.3213, 0.8066], ["O", 0.8225, 0.1499, 0.9639], ["Ga", 0.9151, 0.6554, 0.7184], ["O", 0.6569, 0.5732, 0.8716], ["O", 0.6907, 0.4915, 0.6743], ["O", 0.0756, 0.8221, 0.7306], ["O", 0.7992, 0.8254, 0.822], ["O", 0.2897, 0.8209, 0.6848], ["Ga", 0.9206, 0.5144, 0.7802], ["Ga", 0.2115, 0.7559, 0.8115], ["Ga", 0.7136, 0.1613, 0.6521], ["O", 0.8102, 0.1878, 0.7431], ["O", 0.5859, 0.1556, 0.6779], ["O", 0.4452, 0.5852, 0.7177], ["O", 0.9083, 0.3269, 0.9161], ["O", 0.0467, 0.4356, 0.8501], ["O", 0.6562, 0.8809, 0.7311], ["O", 0.3369, 0.203, 0.9612], ["Ga", 0.4241, 0.0319, 0.8181], ["O", 0.1578, 0.9909, 0.6817], ["O", 0.2351, 0.6153, 0.7962], ["Y", 0.0071, 0.1678, 0.748], ["Ga", 0.6688, 0.9938, 0.9475], ["Ga", 0.1263, 0.4442, 0.8136], ["O", 0.4991, 0.5068, 0.6355], ["O", 0.9786, 0.0246, 0.7831], ["O", 0.4074, 0.5497, 0.8346]]}, "structure_after_r2scan": {"lattice_angstrom": [[9.567, 5.524, 0.0], [-9.567, 5.524, 0.0], [0.0, 0.0, 47.303]], "sites_fractional": [["Ga", 0.0027, 0.5027, 0.5951], ["Ga", 0.1696, 0.8345, 0.5948], ["Ga", 0.0012, 0.0056, 0.5933], ["Ga", 0.1655, 0.3321, 0.5924], ["Ga", 0.3332, 0.6686, 0.5922], ["Ga", 0.3353, 0.1691, 0.5949], ["Ga", 0.5008, 0.5016, 0.5952], ["Ga", 0.6699, 0.8301, 0.5912], ["Ga", 0.5059, 0.0014, 0.5923], ["Ga", 0.6743, 0.3346, 0.5956], ["Ga", 0.8323, 0.6628, 0.5919], ["Ga", 0.8375, 0.1715, 0.5903], ["N", 0.1666, 0.6685, 0.5799], ["N", 0.3365, 0.0014, 0.581], ["N", 0.1698, 0.1663, 0.5791], ["N", 0.3353, 0.5016, 0.5804], ["N", 0.5025, 0.8336, 0.579], ["N", 0.5054, 0.3357, 0.5817], ["N", 0.6667, 0.662, 0.5788], ["N", 0.8339, 0.0007, 0.5788], ["N", 0.668, 0.1688, 0.5791], ["N", 0.8368, 0.4991, 0.5799], ["N", 0.0015, 0.8352, 0.5812], ["N", 0.0043, 0.3406, 0.5788], ["Ga", 0.1659, 0.6666, 0.5386], ["Ga", 0.3334, 0.0004, 0.5391], ["Ga", 0.1674, 0.1665, 0.5383], ["Ga", 0.3341, 0.5002, 0.5388], ["Ga", 0.5002, 0.8335, 0.538], ["Ga", 0.5013, 0.3339, 0.5396], ["Ga", 0.6661, 0.6651, 0.538], ["Ga", 0.8337, 1.0, 0.5379], ["Ga", 0.6665, 0.1675, 0.5381], ["Ga", 0.8338, 0.499, 0.5387], ["Ga", 0.0006, 0.8339, 0.539], ["Ga", 0.0014, 0.3357, 0.538], ["N", 0.0, 0.5, 0.5247], ["N", 0.1667, 0.8333, 0.5247], ["N", 0.0, 0.0, 0.5247], ["N", 0.1667, 0.3333, 0.5247], ["N", 0.3333, 0.6667, 0.5247], ["N", 0.3333, 0.1667, 0.5247], ["N", 0.5, 0.5, 0.5247], ["N", 0.6667, 0.8333, 0.5247], ["N", 0.5, 0.0, 0.5247], ["N", 0.6667, 0.3333, 0.5247], ["N", 0.8333, 0.6667, 0.5247], ["N", 0.8333, 0.1667, 0.5247], ["Ga", 0.0, 0.5, 0.4833], ["Ga", 0.1667, 0.8333, 0.4833], ["Ga", 0.0, 0.0, 0.4833], ["Ga", 0.1667, 0.3333, 0.4833], ["Ga", 0.3333, 0.6667, 0.4833], ["Ga", 0.3333, 0.1667, 0.4833], ["Ga", 0.5, 0.5, 0.4833], ["Ga", 0.6667, 0.8333, 0.4833], ["Ga", 0.5, 0.0, 0.4833], ["Ga", 0.6667, 0.3333, 0.4833], ["Ga", 0.8333, 0.6667, 0.4833], ["Ga", 0.8333, 0.1667, 0.4833], ["N", 0.1667, 0.6667, 0.4698], ["N", 0.3333, 1.0, 0.4698], ["N", 0.1667, 0.1667, 0.4698], ["N", 0.3333, 0.5, 0.4698], ["N", 0.5, 0.8333, 0.4698], ["N", 0.5, 0.3333, 0.4698], ["N", 0.6667, 0.6667, 0.4698], ["N", 0.8333, 1.0, 0.4698], ["N", 0.6667, 0.1667, 0.4698], ["N", 0.8333, 0.5, 0.4698], ["N", 0.0, 0.8333, 0.4698], ["N", 1.0, 0.3333, 0.4698], ["Ga", 0.1667, 0.6667, 0.4284], ["Ga", 0.3333, 1.0, 0.4284], ["Ga", 0.1667, 0.1667, 0.4284], ["Ga", 0.3333, 0.5, 0.4284], ["Ga", 0.5, 0.8333, 0.4284], ["Ga", 0.5, 0.3333, 0.4284], ["Ga", 0.6667, 0.6667, 0.4284], ["Ga", 0.8333, 1.0, 0.4284], ["Ga", 0.6667, 0.1667, 0.4284], ["Ga", 0.8333, 0.5, 0.4284], ["Ga", 0.0, 0.8333, 0.4284], ["Ga", 1.0, 0.3333, 0.4284], ["N", 0.0, 0.5, 0.4149], ["N", 0.1667, 0.8333, 0.4149], ["N", 0.0, 0.0, 0.4149], ["N", 0.1667, 0.3333, 0.4149], ["N", 0.3333, 0.6667, 0.4149], ["N", 0.3333, 0.1667, 0.4149], ["N", 0.5, 0.5, 0.4149], ["N", 0.6667, 0.8333, 0.4149], ["N", 0.5, 0.0, 0.4149], ["N", 0.6667, 0.3333, 0.4149], ["N", 0.8333, 0.6667, 0.4149], ["N", 0.8333, 0.1667, 0.4149], ["Ga", 0.0, 0.5, 0.3735], ["Ga", 0.1667, 0.8333, 0.3735], ["Ga", 0.0, 0.0, 0.3735], ["Ga", 0.1667, 0.3333, 0.3735], ["Ga", 0.3333, 0.6667, 0.3735], ["Ga", 0.3333, 0.1667, 0.3735], ["Ga", 0.5, 0.5, 0.3735], ["Ga", 0.6667, 0.8333, 0.3735], ["Ga", 0.5, 0.0, 0.3735], ["Ga", 0.6667, 0.3333, 0.3735], ["Ga", 0.8333, 0.6667, 0.3735], ["Ga", 0.8333, 0.1667, 0.3735], ["N", 0.1667, 0.6667, 0.36], ["N", 0.3333, 1.0, 0.36], ["N", 0.1667, 0.1667, 0.36], ["N", 0.3333, 0.5, 0.36], ["N", 0.5, 0.8333, 0.36], ["N", 0.5, 0.3333, 0.36], ["N", 0.6667, 0.6667, 0.36], ["N", 0.8333, 1.0, 0.36], ["N", 0.6667, 0.1667, 0.36], ["N", 0.8333, 0.5, 0.36], ["N", 0.0, 0.8333, 0.36], ["N", 1.0, 0.3333, 0.36], ["H", 0.3333, 1.0, 0.3384], ["H", 0.1667, 0.1667, 0.3384], ["H", 0.3333, 0.5, 0.3384], ["H", 0.5, 0.8333, 0.3384], ["H", 0.6667, 0.6667, 0.3384], ["H", 0.6667, 0.1667, 0.3384], ["H", 0.8333, 0.5, 0.3384], ["H", 0.0, 0.8333, 0.3384], ["H", 1.0, 0.3333, 0.3384], ["Ga", 0.9972, 0.4996, 0.0021], ["Ga", 0.1622, 0.8336, 0.9986], ["Ga", 0.0009, 0.0022, 0.9986], ["Ga", 0.1634, 0.3314, 0.9995], ["Ga", 0.3312, 0.6641, 0.0027], ["Ga", 0.3332, 0.1696, 0.9976], ["Ga", 0.4995, 0.4996, 0.0007], ["Ga", 0.6632, 0.8292, 0.0009], ["Ga", 0.4945, 0.9957, 0.9991], ["Ga", 0.6634, 0.3365, 0.9969], ["Ga", 0.8317, 0.6649, 0.9994], ["Ga", 0.8271, 0.1625, 0.0029], ["N", 0.1643, 0.6684, 0.0137], ["N", 0.33, 0.0007, 0.0119], ["N", 0.1665, 0.1667, 0.0128], ["N", 0.3303, 0.495, 0.014], ["N", 0.4991, 0.833, 0.0147], ["N", 0.4991, 0.333, 0.013], ["N", 0.6666, 0.6656, 0.0137], ["N", 0.832, 0.9964, 0.0134], ["N", 0.6602, 0.1677, 0.0125], ["N", 0.8288, 0.498, 0.0135], ["N", 0.9975, 0.8338, 0.013], ["N", 0.9971, 0.3308, 0.0142], ["Ga", 0.1664, 0.6678, 0.055], ["Ga", 0.3328, 0.0004, 0.0539], ["Ga", 0.167, 0.1666, 0.0542], ["Ga", 0.3329, 0.4986, 0.0551], ["Ga", 0.5004, 0.8341, 0.0553], ["Ga", 0.5, 0.3328, 0.0543], ["Ga", 0.6671, 0.6666, 0.0549], ["Ga", 0.8338, 0.9989, 0.0549], ["Ga", 0.6648, 0.1674, 0.0543], ["Ga", 0.8316, 0.4994, 0.0546], ["Ga", 0.9998, 0.8335, 0.0543], ["Ga", 0.0004, 0.3332, 0.0553], ["N", 0.0, 0.5, 0.0684], ["N", 0.1667, 0.8333, 0.0684], ["N", 0.0, 0.0, 0.0684], ["N", 0.1667, 0.3333, 0.0684], ["N", 0.3333, 0.6667, 0.0684], ["N", 0.3333, 0.1667, 0.0684], ["N", 0.5, 0.5, 0.0684], ["N", 0.6667, 0.8333, 0.0684], ["N", 0.5, 0.0, 0.0684], ["N", 0.6667, 0.3333, 0.0684], ["N", 0.8333, 0.6667, 0.0684], ["N", 0.8333, 0.1667, 0.0684], ["Ga", 0.0, 0.5, 0.1098], ["Ga", 0.1667, 0.8333, 0.1098], ["Ga", 0.0, 0.0, 0.1098], ["Ga", 0.1667, 0.3333, 0.1098], ["Ga", 0.3333, 0.6667, 0.1098], ["Ga", 0.3333, 0.1667, 0.1098], ["Ga", 0.5, 0.5, 0.1098], ["Ga", 0.6667, 0.8333, 0.1098], ["Ga", 0.5, 0.0, 0.1098], ["Ga", 0.6667, 0.3333, 0.1098], ["Ga", 0.8333, 0.6667, 0.1098], ["Ga", 0.8333, 0.1667, 0.1098], ["N", 0.1667, 0.6667, 0.1233], ["N", 0.3333, 1.0, 0.1233], ["N", 0.1667, 0.1667, 0.1233], ["N", 0.3333, 0.5, 0.1233], ["N", 0.5, 0.8333, 0.1233], ["N", 0.5, 0.3333, 0.1233], ["N", 0.6667, 0.6667, 0.1233], ["N", 0.8333, 1.0, 0.1233], ["N", 0.6667, 0.1667, 0.1233], ["N", 0.8333, 0.5, 0.1233], ["N", 0.0, 0.8333, 0.1233], ["N", 1.0, 0.3333, 0.1233], ["Ga", 0.1667, 0.6667, 0.1647], ["Ga", 0.3333, 1.0, 0.1647], ["Ga", 0.1667, 0.1667, 0.1647], ["Ga", 0.3333, 0.5, 0.1647], ["Ga", 0.5, 0.8333, 0.1647], ["Ga", 0.5, 0.3333, 0.1647], ["Ga", 0.6667, 0.6667, 0.1647], ["Ga", 0.8333, 1.0, 0.1647], ["Ga", 0.6667, 0.1667, 0.1647], ["Ga", 0.8333, 0.5, 0.1647], ["Ga", 0.0, 0.8333, 0.1647], ["Ga", 1.0, 0.3333, 0.1647], ["N", 0.0, 0.5, 0.1782], ["N", 0.1667, 0.8333, 0.1782], ["N", 0.0, 0.0, 0.1782], ["N", 0.1667, 0.3333, 0.1782], ["N", 0.3333, 0.6667, 0.1782], ["N", 0.3333, 0.1667, 0.1782], ["N", 0.5, 0.5, 0.1782], ["N", 0.6667, 0.8333, 0.1782], ["N", 0.5, 0.0, 0.1782], ["N", 0.6667, 0.3333, 0.1782], ["N", 0.8333, 0.6667, 0.1782], ["N", 0.8333, 0.1667, 0.1782], ["Ga", 0.0, 0.5, 0.2196], ["Ga", 0.1667, 0.8333, 0.2196], ["Ga", 0.0, 0.0, 0.2196], ["Ga", 0.1667, 0.3333, 0.2196], ["Ga", 0.3333, 0.6667, 0.2196], ["Ga", 0.3333, 0.1667, 0.2196], ["Ga", 0.5, 0.5, 0.2196], ["Ga", 0.6667, 0.8333, 0.2196], ["Ga", 0.5, 0.0, 0.2196], ["Ga", 0.6667, 0.3333, 0.2196], ["Ga", 0.8333, 0.6667, 0.2196], ["Ga", 0.8333, 0.1667, 0.2196], ["N", 0.1667, 0.6667, 0.2332], ["N", 0.3333, 1.0, 0.2332], ["N", 0.1667, 0.1667, 0.2332], ["N", 0.3333, 0.5, 0.2332], ["N", 0.5, 0.8333, 0.2332], ["N", 0.5, 0.3333, 0.2332], ["N", 0.6667, 0.6667, 0.2332], ["N", 0.8333, 1.0, 0.2332], ["N", 0.6667, 0.1667, 0.2332], ["N", 0.8333, 0.5, 0.2332], ["N", 0.0, 0.8333, 0.2332], ["N", 1.0, 0.3333, 0.2332], ["H", 0.3333, 1.0, 0.2547], ["H", 0.1667, 0.1667, 0.2547], ["H", 0.3333, 0.5, 0.2547], ["H", 0.5, 0.8333, 0.2547], ["H", 0.6667, 0.6667, 0.2547], ["H", 0.6667, 0.1667, 0.2547], ["H", 0.8333, 0.5, 0.2547], ["H", 0.0, 0.8333, 0.2547], ["H", 1.0, 0.3333, 0.2547], ["Y", 0.4266, 0.5304, 0.8792], ["Ga", 0.3693, 0.6928, 0.7009], ["O", 0.1736, 0.1227, 0.7394], ["Y", 0.5911, 0.0212, 0.7555], ["O", 0.5302, 0.8119, 0.6813], ["O", 0.9545, 0.6477, 0.6828], ["Ga", 0.243, 0.8419, 0.7237], ["Ga", 0.8368, 0.2719, 0.8371], ["O", 0.6872, 0.0028, 0.9107], ["O", 0.9906, 0.1292, 0.8946], ["O", 0.6511, 0.3236, 0.7255], ["O", 0.5109, 0.6407, 0.7736], ["O", 0.8932, 0.3683, 0.6877], ["Y", 0.5394, 0.7408, 0.8151], ["Ga", 0.4157, 0.1239, 0.8898], ["O", 0.6459, 0.822, 0.9611], ["Ga", 0.9713, 0.1543, 0.6505], ["Y", 0.2914, 0.7753, 0.9345], ["O", 0.659, 0.3673, 0.9574], ["O", 0.0203, 0.003, 0.9592], ["O", 0.0992, 0.3839, 0.7327], ["Ga", 0.0288, 0.5526, 0.874], ["Ga", 0.0658, 0.9749, 0.7166], ["O", 0.1876, 0.3449, 0.7932], ["O", 0.9812, 0.4743, 0.9636], ["O", 0.7687, 0.7732, 0.6784], ["O", 0.9148, 0.5123, 0.7428], ["O", 0.735, 0.1438, 0.8648], ["O", 0.434, 0.6879, 0.9116], ["O", 0.3369, 0.1738, 0.6339], ["O", 0.3808, 0.0234, 0.7335], ["O", 0.5961, 0.7818, 0.8626], ["O", 0.0907, 0.2441, 0.6814], ["O", 0.7895, 0.0627, 0.6721], ["Ga", 0.972, 0.3141, 0.9499], ["O", 0.9968, 0.6718, 0.7982], ["Ga", 0.8447, 0.4959, 0.6559], ["O", 0.7287, 0.6256, 0.7356], ["O", 0.9093, 0.9867, 0.7172], ["O", 0.4052, 0.8388, 0.827], ["Ga", 0.8275, 0.3362, 0.7246], ["O", 0.7058, 0.4415, 0.7834], ["Ga", 0.1791, 0.6769, 0.654], ["O", 0.0137, 0.5408, 0.6347], ["Y", 0.1775, 0.1877, 0.928], ["O", 0.8516, 0.6688, 0.9603], ["O", 0.3093, 0.7284, 0.7367], ["Y", 0.8587, 0.5077, 0.9315], ["Ga", 0.0733, 0.3924, 0.6942], ["O", 0.2289, 0.9179, 0.8064], ["O", 0.9131, 0.355, 0.7996], ["O", 0.926, 0.1457, 0.8319], ["O", 0.8567, 0.1958, 0.6283], ["O", 0.1279, 0.3101, 0.9604], ["Ga", 0.0547, 0.1314, 0.8579], ["O", 0.5394, 0.1278, 0.7924], ["O", 0.851, 0.5099, 0.8847], ["Ga", 0.5952, 0.6912, 0.7387], ["Ga", 0.3159, 0.354, 0.8211], ["Ga", 0.357, 0.1825, 0.7329], ["O", 0.149, 0.8279, 0.9589], ["O", 0.2144, 0.5564, 0.6791], ["Ga", 0.6719, 0.4092, 0.8711], ["O", 0.3784, 0.3797, 0.9145], ["O", 0.4258, 0.2794, 0.8208], ["Ga", 0.8415, 0.1607, 0.8961], ["Ga", 0.6239, 0.4432, 0.7496], ["O", 0.1187, 0.7107, 0.8512], ["Ga", 0.5823, 0.3115, 0.6889], ["Ga", 0.6598, 0.6327, 0.6525], ["Y", 0.9783, 0.8361, 0.6562], ["O", 0.5146, 0.5178, 0.9613], ["O", 0.8156, 0.6436, 0.6313], ["Ga", 0.8278, 0.9961, 0.8075], ["O", 0.534, 0.0005, 0.6321], ["Y", 0.2891, 0.5253, 0.7581], ["O", 0.4381, 0.3439, 0.7533], ["Ga", 0.4856, 0.655, 0.9463], ["Ga", 0.9881, 0.8352, 0.9452], ["Ga", 0.4951, 0.3549, 0.9403], ["Y", 0.0103, 0.8733, 0.8052], ["Ga", 0.5151, 0.8279, 0.6439], ["O", 0.4513, 0.0753, 0.8548], ["O", 0.6441, 0.7888, 0.6292], ["O", 0.3666, 0.9341, 0.901], ["O", 0.9827, 0.0079, 0.6323], ["Y", 0.7875, 0.7814, 0.8686], ["O", 0.1487, 0.3057, 0.6301], ["O", 0.238, 0.0843, 0.8967], ["O", 0.7191, 0.3313, 0.6338], ["O", 0.5656, 0.2899, 0.9012], ["Y", 0.5334, 0.9343, 0.8735], ["O", 0.3351, 0.705, 0.6309], ["Ga", 0.7361, 0.9105, 0.6955], ["O", 0.6614, 0.9577, 0.7931], ["O", 0.7112, 0.3482, 0.8375], ["Y", 0.3064, 0.3265, 0.6592], ["O", 0.3345, 0.6509, 0.9645], ["O", 0.2173, 0.2928, 0.8548], ["O", 0.0259, 0.9475, 0.8514], ["O", 0.9461, 0.8079, 0.907], ["O", 0.4919, 0.9683, 0.9604], ["O", 0.1051, 0.6521, 0.9074], ["O", 0.3913, 0.2366, 0.6933], ["O", 0.1698, 0.8363, 0.6347], ["Y", 0.3489, 0.0272, 0.6641], ["Y", 0.1357, 0.8672, 0.8826], ["Ga", 0.5854, 0.3013, 0.8074], ["O", 0.8168, 0.1481, 0.9635], ["Ga", 0.9014, 0.6471, 0.7199], ["O", 0.6355, 0.5553, 0.8722], ["O", 0.6787, 0.4841, 0.6742], ["O", 0.0619, 0.8131, 0.7323], ["O", 0.7848, 0.8156, 0.8218], ["O", 0.2785, 0.8141, 0.6851], ["Ga", 0.8967, 0.5013, 0.7829], ["Ga", 0.1917, 0.7348, 0.8149], ["Ga", 0.7052, 0.1563, 0.6522], ["O", 0.7983, 0.1804, 0.7431], ["O", 0.5765, 0.1508, 0.6779], ["O", 0.4302, 0.578, 0.7181], ["O", 0.9113, 0.3278, 0.915], ["O", 0.021, 0.4132, 0.8508], ["O", 0.6426, 0.8725, 0.7312], ["O", 0.3449, 0.2026, 0.959], ["Ga", 0.4108, 0.0106, 0.8186], ["O", 0.147, 0.9811, 0.6831], ["O", 0.2033, 0.5942, 0.7967], ["Y", 0.9958, 0.162, 0.7482], ["Ga", 0.6594, 0.9902, 0.9481], ["Ga", 0.0978, 0.4207, 0.8138], ["O", 0.4911, 0.5019, 0.6354], ["O", 0.9631, 0.0152, 0.7827], ["O", 0.3985, 0.5371, 0.8333]]}, "definitions": "The barrier for holes is the channel's valence edge less the insulator's, and that for electrons is the insulator's conduction edge less the channel's. By our own rule, the glass's valence edge passes over one filled level for every 20 anions, which in oxides usually puts it 0.2 to 0.7 eV under the highest, and with nitrogen can put it further. Its conduction edge passes over up to as many empty levels that are spread over fewer than ten atoms.", "run_times": ["r²SCAN and HSE06 on the channel's crystal (4 atoms): 11 s on 16 vCPUs (Intel Xeon).", "melt, quench and vibrations of the glass with PET-MAD, 6 runs (115 atoms): 2,493 to 2,581 s each on 4 vCPUs (AMD EPYC).", "r²SCAN relaxation of the glass in the DFT code, 6 runs (115 atoms): 159 to 598 s each on 16 vCPUs (AMD EPYC, Intel Xeon).", "levels of the glass in the DFT code, once with HSE06 and twice with dielectric-dependent PBE0, 6 runs (115 atoms): 374 to 650 s each on 16 vCPUs (AMD EPYC).", "melt and quench of the insulator on the channel with PET-MAD, 10 runs (302 atoms): 751 to 1,780 s each on 16 vCPUs (AMD EPYC, Intel Xeon).", "r²SCAN relaxation of the stack in the DFT code, 10 runs (392 atoms): 358 to 1,134 s each on 16 vCPUs (AMD EPYC, Intel Xeon)."]}